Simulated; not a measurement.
{"formula": "Ag3Hf2F14", "space_group": "P-1", "property": "refractive index and optical absorption", "method": {"name": "r²SCAN by independent particles, moved to HSE06's gap, without excitons, local fields, phonons or spin–orbit coupling", "program": "dft", "known_error": "We have no test on magnets, and in our tests on 54 other crystals with direct gaps over 1.2 eV, it missed the refractive index measured below the gap by 3% on average."}, "notes": ["The onsets share the error of HSE06's gap. We have no test on such magnets, and in our tests on 44 magnetic insulators of 3d metals HSE06 missed the measured gap by 0.7 eV on average.", "The remaining notes are on the crystal's structure and ground state.", "r²SCAN can choose the wrong magnetic order, or give one to a crystal that really has none."], "caution": "Some of these results are doubtful; see the notes after them.", "values": {"refractive_index_at_long_wavelengths": 1.75, "electronic_permittivity": 3.05, "refractive_index_at_589_nm": 1.87, "refractive_index_at_589_nm_by_polarisation": {"at 32° from c": 1.58, "at 53° from a": 1.81, "at 44° from b": 2.18}, "birefringence_at_long_wavelengths": 0.387, "birefringence_at_589_nm": 0.594, "abbe_number": 5.5, "onset_of_direct_absorption_at_1_per_μm_eV": 2.95, "onset_above_band_gap_eV": 0.06, "onset_of_direct_absorption_at_10_per_μm_eV": 3.05, "direct_absorption_at_589_nm_per_μm": 0, "efficiency_of_an_ideal_solar_cell_0.5_μm_thick_by_direct_absorption_percent": 5.1}, "structure": {"cell": {"a": 5.635, "b": 5.688, "c": 9.214, "alpha": 87.82, "beta": 88.52, "gamma": 71.94}, "sites": [["Ag", "1a", 0, 0, 0], ["Ag", "2i", 0.1835, 0.1924, 0.6077], ["Hf", "2i", 0.4052, 0.4063, 0.2138], ["F", "1b", 0, 0, 0.5], ["F", "1e", 0.5, 0.5, 0], ["F", "2i", 0.157, 0.2852, 0.1264], ["F", "2i", 0.1591, 0.5097, 0.3899], ["F", "2i", 0.1722, 0.7639, 0.1728], ["F", "2i", 0.31, 0.8965, 0.8573], ["F", "2i", 0.3582, 0.4214, 0.712], ["F", "2i", 0.4966, 0.8599, 0.6184]], "relaxed_in": "r²SCAN", "starting_structure": "a measured one from the Crystallography Open Database"}, "ground_state": {"method": "r²SCAN", "program": "dft", "energy_above_hull_meV_per_atom": 25, "magnetic_order": "antiferromagnetic"}, "notes_on_the_results": {"notes": ["Every transition is moved up by 1.90 eV, which makes the least direct gap 2.95 eV, as in HSE06. The band gap in HSE06 is 2.89 eV, and without phonons nothing is absorbed between the two.", "The transition across r²SCAN's least direct gap is forbidden or nearly so: its Kane energy 2|p|²/m is under 0.01 eV. No transition at that point up to 3.0 eV higher has a mean Kane energy of 1 eV. But absorption is strong just above that gap, so the transition across the least direct gap doesn't describe the edge.", "Some polarisation reaches 1 per μm at 2.95 eV, and at 3.20 eV all of them do, a spread of 0.25 eV. The first polarisation lies at 39° from b and the last at 34° from c, 79° apart.", "Up to 10 eV, the mean ε₂, smoothed, has peaks of 5.5 at 3.3 eV, 2.4 at 4.0 eV, 0.48 at 4.7 eV and 1.2 at 5.9 eV.", "Sunlight (AM1.5G) offers 2.5 mA/cm² above the band gap of 2.89 eV, of which a film 500 nm thick on a mirror, with no reflection at its front, absorbs 2.1 by direct transitions. With only the radiative loss of a perfect absorber with that gap, a film's efficiency would be 5.1%. That is as uncertain as the absorption near the edge.", "The shift exceeds the gap that it corrects, so the strength of the absorption near the edge is uncertain. Where that absorption is strong, the index is uncertain too, even at long wavelengths. In a magnet one shift for all transitions is crude, and those within an ion's own shell, which colour many such crystals, are missing.", "The remaining notes are on the crystal's structure and ground state.", "The crystal's relaxation began in space group C2/m with 19 atoms in the primitive cell, and didn't keep that symmetry.", "Without a U, the gap in r²SCAN of a compound with moments on an open d shell can be several times too narrow."]}, "run_times": {"this_property": ["HSE06 single point with band energies (38 atoms, 16 k-points, bands at 1 k-point, spin-polarised): 76 s on 32 vCPUs (AMD EPYC).", "r²SCAN single point with independent-particle optics, 2 runs (38 atoms, 96 k-points, spin-polarised): 3.6 min (1 k-point for the optics, 69 empty bands) and 81 min (138 empty bands) on 16 vCPUs (AMD EPYC).", "Together these used 23 vCPU-hours."]}}